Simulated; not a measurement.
{"material": "amorphous SiO₂/largely crystalline HfO₂ with an oxide layer of 75% Nb and 25% Mg", "family": "dipole layers between amorphous silica and largely crystalline hafnia", "design": {"dopant": "Mg", "codopant": "Nb", "share": 75}, "added_cations_1e14_per_cm2": {"Mg": 1.81, "Nb": 5.44}, "method": "Learned potentials made this structure. NEP89 quenched the two films, and PET-MAD relaxed them, and then, with every mass set to 25 u, melted the middle of the stack at 5000 K, held it at 3200 K for 4.5 ps, cooled it to 1400 K in 9 ps and then to 100 K, and relaxed it. r²SCAN at 500 eV (PAW, Γ point, dipole correction) then relaxed it for up to 12 steps, towards 0.12 eV/Å. Atoms tagged 0 stayed where the potentials put them, and those tagged 2 moved as one body. The undoped stacks' and crystalline oxides' values were calculated beforehand in the DFT code, with the same PAW files. A threshold shift is the vacuum step of a blank, which is the same stack with a layer of HfO₂, less this stack's.", "check_against_measurements": "This method missed its check: for six elements, differences between mean shifts were 0.32 V off, where 0.25 was allowed and predicting no change gives 0.44. That supports a large change's direction, and not its size. The other quantities are unchecked. No measured shift was compared for Nb.", "limits": "There is no silicon channel, gate metal or fixed charge, and the layer was put at the interface by hand. The potentials have no explicit long-range electrostatics. PET-MAD's energies favour large dipoles more than r²SCAN's do, so it probably exaggerates differences between layers. The slab's free faces can set its gap. The melt's height is fixed by an assumed volume for each oxide, which the added thickness mostly repeats.", "note": "This is one small glass. Its step scatters from glass to glass by 0.6 to 1.2 V, depending on the layer, so only the mean of many is a prediction. A state's shares are as the DFT code divides it among the atoms, and another division would give other shares.", "zero_of_the_shifts": "The blank only adds HfO₂ to HfO₂, which should shift nothing, yet its vacuum step lies 0.26 ± 0.05 V from that of the stack with no layer, for an unknown cause. So the zero of these shifts is unsure by about that much, and those from the blank were mostly more negative than the measured ones. This layer's mean shift is negative from the blank and positive from the stack with no layer, so the calculation doesn't show which way it moves a threshold.", "threshold_shift_of_all_cells_V": {"mean": -0.23, "standard_error": 0.07, "cells": 128, "mean_from_the_stack_with_no_layer": 0.035}, "r2SCAN": {"vacuum_step_hafnia_less_silica_eV": -0.902, "slab_gap_eV": 3.441, "highest_filled_state_shares": {"O": 0.94, "Si": 0.0, "Hf": 0.05, "Nb": 0.0, "Mg": 0.0}, "lowest_empty_state_shares": {"O": 0.33, "Si": 0.01, "Hf": 0.02, "Nb": 0.64, "Mg": 0.0}, "threshold_shift_V": -0.512, "largest_force_left_eV_per_angstrom": 0.085, "dopants": {"Mg": {"effective_coordination_number": 4.35, "oxygen_bond_angstrom": 2.004, "share_of_its_oxygens_on_Si": 0.22, "share_of_its_oxygens_on_Hf": 0.56}, "Nb": {"effective_coordination_number": 4.53, "oxygen_bond_angstrom": 1.907, "share_of_its_oxygens_on_Si": 0.32, "share_of_its_oxygens_on_Hf": 0.44}}, "Si_O_Si_bridges": 43, "oxygens_on_one_Si": 10, "O_O_bonds": 0}, "structure_from_the_learned_potentials": {"cell_angstrom": [10.5, 10.5, 29.0], "elements": "O O O O O Si Si O Si Si Si O Si Si O O O Si O Si Si O O Si Si Si O O O O O Si O O O O O O O O Si O O O Si O O O O O O O O Si O O O Si Si O Si Si Si O Si O Si O O O O O Hf O O O Hf O Hf O O O O O O O Hf O O O Hf Hf O O O O Hf O O O O O O Hf Hf O Hf O Hf O O Hf O O Hf Hf O O Hf O Hf O Hf O Hf O Hf O O Hf O Hf O O Hf O O O O O O O Hf Hf Nb Nb Nb Nb Mg O O O O Nb O O O O O O O O O Mg O O O Nb O", "tags": "1010110000001111001011010011000100110011101000010101110010110100101101102112222212121122122122212121111111122221112221122112111222121212212112111111111111111111111111111", "positions_angstrom": [[0.035, 7.93, 11.191], [6.463, 9.793, 5.1], [7.812, 5.162, 12.402], [7.145, 3.904, 5.481], [10.025, 5.803, 13.424], [9.218, 0.879, 8.822], [5.062, 9.721, 5.938], [4.737, 3.018, 6.024], [2.286, 0.317, 6.018], [1.471, 7.931, 7.287], [6.609, 5.971, 8.373], [3.157, 4.156, 7.754], [3.406, 6.902, 10.859], [7.982, 5.696, 10.897], [1.049, 8.207, 8.84], [5.034, 7.019, 11.035], [5.326, 6.929, 7.999], [5.747, 4.28, 6.216], [4.959, 8.384, 14.858], [3.699, 2.698, 7.214], [0.328, 9.054, 10.01], [4.956, 2.823, 10.95], [3.79, 0.089, 5.382], [4.888, 2.436, 12.517], [8.681, 3.822, 6.049], [6.807, 9.943, 8.367], [9.569, 9.954, 9.558], [6.166, 8.976, 12.376], [4.597, 8.189, 5.828], [6.177, 4.528, 7.766], [0.676, 4.201, 8.393], [3.913, 2.128, 9.929], [8.748, 3.639, 7.669], [8.982, 10.395, 5.161], [2.504, 6.648, 12.233], [6.752, 5.477, 9.884], [1.889, 9.407, 6.729], [8.011, 6.479, 7.652], [9.665, 2.256, 9.593], [7.582, 0.82, 8.764], [2.219, 4.374, 9.048], [4.516, 2.015, 8.433], [3.129, 8.468, 10.482], [9.978, 0.842, 7.377], [9.97, 1.032, 5.761], [5.452, 10.163, 7.477], [8.366, 7.775, 5.338], [2.542, 3.048, 9.963], [2.732, 6.909, 7.034], [1.264, 10.193, 10.683], [0.962, 0.732, 5.154], [5.688, 1.056, 12.773], [3.687, 0.591, 10.389], [2.996, 0.759, 13.733], [9.45, 2.54, 5.402], [2.49, 1.681, 6.891], [7.791, 7.334, 11.068], [7.912, 9.303, 5.679], [6.326, 8.096, 11.021], [6.41, 9.048, 9.685], [9.066, 6.73, 6.393], [8.389, 5.59, 13.887], [4.341, 6.862, 6.689], [4.889, 5.607, 5.784], [2.806, 9.943, 11.059], [9.337, 5.275, 5.711], [9.69, 3.785, 8.986], [3.526, 3.242, 15.488], [0.046, 7.358, 6.723], [2.759, 5.754, 9.831], [9.232, 4.913, 10.121], [7.828, 9.237, 7.313], [9.634, 9.348, 22.36], [1.283, 3.317, 17.072], [7.15, 6.532, 17.538], [0.247, 0.599, 22.081], [6.966, 7.598, 23.451], [5.815, 2.348, 23.89], [4.375, 2.346, 22.371], [3.006, 9.34, 23.833], [1.626, 9.509, 19.812], [0.562, 5.849, 23.896], [9.381, 3.997, 18.092], [5.815, 5.852, 23.89], [7.245, 8.981, 16.662], [9.081, 1.89, 16.398], [6.967, 4.099, 23.456], [3.005, 5.843, 23.844], [4.234, 7.457, 18.01], [0.248, 4.097, 22.084], [9.632, 2.349, 22.363], [2.925, 7.784, 19.697], [2.969, 0.597, 21.885], [5.495, 4.096, 22.074], [3.006, 2.339, 23.849], [1.626, 2.26, 19.628], [9.633, 5.849, 22.359], [3.819, 1.205, 17.902], [0.563, 2.346, 23.9], [3.942, 5.912, 20.128], [6.844, 2.225, 19.997], [4.192, 2.24, 20.232], [9.443, 9.3, 20.286], [5.562, 2.353, 18.458], [0.969, 5.637, 17.315], [6.081, 2.738, 16.279], [0.088, 9.257, 18.526], [5.496, 7.595, 22.065], [4.378, 5.845, 22.37], [2.972, 7.584, 21.885], [8.254, 2.352, 23.828], [7.956, 7.505, 19.823], [6.76, 4.045, 18.223], [1.389, 7.517, 18.292], [1.715, 7.594, 23.47], [1.713, 4.093, 23.476], [8.223, 4.098, 21.871], [9.246, 5.828, 20.278], [5.421, 5.695, 18.417], [8.222, 0.603, 21.871], [6.963, 0.599, 23.454], [6.67, 5.897, 19.986], [2.899, 0.611, 19.709], [8.254, 9.349, 23.821], [2.829, 3.978, 19.818], [0.75, 8.412, 13.946], [7.8, 0.386, 19.85], [2.97, 4.086, 21.892], [0.564, 9.346, 23.897], [4.38, 9.345, 22.362], [8.008, 7.05, 14.543], [1.715, 0.594, 23.472], [9.187, 7.838, 18.276], [0.251, 7.599, 22.076], [8.165, 4.161, 19.774], [5.815, 9.348, 23.884], [8.255, 5.852, 23.823], [4.065, 9.386, 20.182], [8.225, 7.596, 21.869], [6.864, 9.182, 19.826], [9.922, 6.304, 16.352], [5.493, 0.598, 22.069], [10.416, 2.265, 18.361], [2.456, 1.822, 16.511], [8.155, 0.249, 16.549], [0.703, 7.12, 12.764], [5.183, 3.977, 15.285], [3.718, 7.582, 16.131], [8.084, 3.626, 16.587], [4.211, 0.437, 14.77], [1.723, 0.905, 14.741], [5.355, 3.71, 13.396], [2.407, 6.22, 15.99], [8.306, 7.457, 16.452], [7.842, 4.498, 14.912], [9.712, 9.454, 16.352], [2.594, 8.966, 16.159], [7.237, 0.153, 14.794], [1.403, 5.08, 19.186], [3.306, 2.101, 12.883], [4.198, 4.02, 18.311], [9.433, 2.456, 20.188], [5.075, 5.644, 16.16], [0.916, 9.706, 15.437], [2.949, 9.997, 12.687], [1.169, 0.574, 17.557], [6.848, 0.791, 17.875], [5.741, 9.98, 13.954], [9.272, 0.441, 18.435]]}, "structure_after_r2SCAN": {"cell_angstrom": [10.5, 10.5, 29.0], "elements": "O O O O O Si Si O Si Si Si O Si Si O O O Si O Si Si O O Si Si Si O O O O O Si O O O O O O O O Si O O O Si O O O O O O O O Si O O O Si Si O Si Si Si O Si O Si O O O O O Hf O O O Hf O Hf O O O O O O O Hf O O O Hf Hf O O O O Hf O O O O O O Hf Hf O Hf O Hf O O Hf O O Hf Hf O O Hf O Hf O Hf O Hf O Hf O O Hf O Hf O O Hf O O O O O O O Hf Hf Nb Nb Nb Nb Mg O O O O Nb O O O O O O O O O Mg O O O Nb O", "tags": "1010110000001111001011010011000100110011101000010101110010110100101101102112222212121122122122212121111111122221112221122112111222121212212112111111111111111111111111111", "positions_angstrom": [[0.122, 7.885, 11.201], [6.463, 9.793, 5.1], [7.961, 5.295, 12.373], [7.145, 3.904, 5.481], [10.321, 5.602, 13.292], [9.242, 0.856, 8.835], [5.062, 9.721, 5.938], [4.737, 3.018, 6.024], [2.286, 0.317, 6.018], [1.471, 7.931, 7.287], [6.609, 5.971, 8.373], [3.157, 4.156, 7.754], [3.526, 6.899, 10.787], [8.059, 5.708, 10.828], [1.073, 8.207, 8.842], [5.148, 7.028, 11.002], [5.326, 6.929, 7.999], [5.747, 4.28, 6.216], [5.508, 8.298, 14.842], [3.699, 2.698, 7.214], [0.383, 9.036, 10.043], [5.166, 2.737, 10.879], [3.79, 0.089, 5.382], [5.284, 2.336, 12.445], [8.681, 3.822, 6.049], [6.807, 9.943, 8.367], [9.636, 9.958, 9.591], [6.464, 8.885, 12.348], [4.597, 8.189, 5.828], [6.177, 4.528, 7.766], [0.676, 4.201, 8.393], [3.988, 2.139, 9.949], [8.748, 3.639, 7.669], [8.982, 10.395, 5.161], [2.69, 6.613, 12.182], [6.789, 5.427, 9.874], [1.889, 9.407, 6.729], [8.011, 6.479, 7.652], [9.692, 2.238, 9.59], [7.608, 0.803, 8.773], [2.238, 4.375, 9.053], [4.516, 2.015, 8.433], [3.233, 8.454, 10.39], [9.978, 0.842, 7.377], [9.97, 1.032, 5.761], [5.452, 10.163, 7.477], [8.366, 7.775, 5.338], [2.638, 3.097, 10.012], [2.732, 6.909, 7.034], [1.347, 10.135, 10.743], [0.962, 0.732, 5.154], [6.094, 0.961, 12.692], [3.722, 0.598, 10.354], [3.403, 0.661, 13.673], [9.45, 2.54, 5.402], [2.49, 1.681, 6.891], [7.914, 7.344, 10.838], [7.912, 9.303, 5.679], [6.448, 8.081, 10.96], [6.4, 9.072, 9.67], [9.066, 6.73, 6.393], [8.718, 5.541, 13.806], [4.341, 6.862, 6.689], [4.889, 5.607, 5.784], [2.914, 9.906, 11.025], [9.337, 5.275, 5.711], [9.705, 3.757, 8.973], [4.224, 3.091, 15.442], [0.046, 7.358, 6.723], [2.816, 5.773, 9.775], [9.282, 4.89, 10.089], [7.828, 9.237, 7.313], [10.333, 9.21, 22.278], [1.96, 3.178, 17.008], [7.789, 6.472, 17.506], [0.945, 0.46, 21.998], [7.664, 7.46, 23.369], [6.513, 2.21, 23.808], [5.073, 2.208, 22.288], [3.705, 9.201, 23.751], [2.316, 9.377, 19.728], [1.26, 5.71, 23.814], [10.074, 3.844, 17.991], [6.513, 5.713, 23.808], [7.842, 8.886, 16.584], [9.63, 1.779, 16.196], [7.665, 3.96, 23.374], [3.703, 5.705, 23.762], [4.85, 7.321, 17.934], [0.946, 3.958, 22.002], [10.33, 2.21, 22.281], [3.581, 7.642, 19.626], [3.668, 0.458, 21.803], [6.193, 3.958, 21.992], [3.704, 2.2, 23.767], [2.324, 2.124, 19.558], [10.331, 5.71, 22.277], [4.5, 1.08, 17.82], [1.261, 2.207, 23.818], [4.638, 5.78, 20.053], [7.552, 2.128, 19.911], [4.89, 2.097, 20.15], [10.147, 9.198, 20.194], [6.248, 2.237, 18.376], [1.559, 5.479, 17.261], [6.738, 2.596, 16.21], [0.776, 9.142, 18.453], [6.194, 7.456, 21.983], [5.076, 5.706, 22.288], [3.67, 7.446, 21.802], [8.952, 2.214, 23.746], [8.634, 7.361, 19.747], [7.451, 3.941, 18.125], [2.016, 7.372, 18.229], [2.413, 7.455, 23.387], [2.411, 3.955, 23.394], [8.921, 3.96, 21.789], [9.942, 5.695, 20.181], [6.089, 5.576, 18.352], [8.92, 0.464, 21.789], [7.662, 0.461, 23.372], [7.358, 5.748, 19.917], [3.605, 0.467, 19.626], [8.952, 9.211, 23.739], [3.524, 3.847, 19.742], [1.038, 8.272, 13.931], [8.495, 0.263, 19.771], [3.668, 3.948, 21.81], [1.262, 9.208, 23.815], [5.078, 9.206, 22.28], [8.506, 6.99, 14.518], [2.413, 0.456, 23.39], [9.858, 7.732, 18.195], [0.949, 7.461, 21.993], [8.849, 4.031, 19.686], [6.513, 9.21, 23.801], [8.953, 5.714, 23.741], [4.745, 9.232, 20.089], [8.923, 7.458, 21.786], [7.569, 9.056, 19.772], [10.5, 6.129, 16.261], [6.191, 0.46, 21.986], [11.129, 2.121, 18.318], [3.138, 1.696, 16.424], [8.769, 0.145, 16.462], [0.9, 7.034, 12.703], [5.88, 3.861, 15.2], [4.286, 7.417, 16.078], [8.73, 3.54, 16.482], [4.628, 0.304, 14.7], [2.185, 0.829, 14.725], [5.85, 3.587, 13.29], [3.009, 6.02, 15.948], [8.948, 7.392, 16.409], [8.182, 4.41, 14.816], [10.3, 9.337, 16.277], [3.119, 8.769, 16.049], [7.746, 0.042, 14.72], [2.102, 4.948, 19.118], [3.716, 2.016, 12.867], [4.892, 3.894, 18.248], [10.14, 2.318, 20.112], [5.698, 5.519, 16.089], [1.476, 9.584, 15.344], [3.194, 9.92, 12.634], [1.838, 0.434, 17.509], [7.5, 0.653, 17.832], [6.211, 9.906, 13.934], [9.933, 0.34, 18.32]]}, "run_times": ["melt and quench of 2 cells with the learned potential PET-MAD, 64 runs (169 atoms): 3,470 to 7,090 s each on 4 vCPUs (AMD EPYC, Intel Xeon).", "r²SCAN relaxation, 128 runs (169 atoms): 114 to 1,054 s each on 16 vCPUs (AMD EPYC, Intel Xeon).", "HSE06 single point, 4 runs (169 atoms): 475 to 845 s each on 16 vCPUs (AMD EPYC, Intel Xeon)."]}